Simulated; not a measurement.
{"what": "the O 1s, In 3d and Zn 2p XPS lines at a defect", "defect": "a vacancy of O", "passivant": "2 H", "place": "2.6 Å into the amorphous In₃GaZn₂O₈ from interface 1, amorphous In₃GaZn₂O₈ under amorphous Al₂O₃", "stack": "amorphous Al₂O₃ on amorphous In₃GaZn₂O₈", "series": ["XPS lines: 2 H at the O vacancy of amorphous In₃GaZn₂O₈ in a stack of amorphous Al₂O₃ on amorphous In₃GaZn₂O₈, by its depth at interface 1, amorphous In₃GaZn₂O₈ under amorphous Al₂O₃", "XPS lines: 2 H, at the vacancy that O74 leaves in a stack of amorphous Al₂O₃ on amorphous InGa₃Zn₂O₈, and in stacks made from the same glass, by the channel's share of In among In and Ga"], "model": "The clean cell has 270 atoms and is 11.0 × 11.0 Å in the plane. It repeats 15 Å of amorphous In₃GaZn₂O₈ and 12 Å of amorphous Al₂O₃, with no vacuum. The periodic stack has 15 Å of amorphous In₃GaZn₂O₈ and 12 Å of amorphous Al₂O₃, with two abrupt interfaces and no hydrogen. Both glasses were melted and quenched together, with walls to keep their cations from mixing, on the learned potential NEP89, and then annealed on the learned potential PET-MAD, while a restraint kept the layers from polarising along the normal. This one was chosen from 8 that r²SCAN relaxed, by their energies, gaps, built-in fields and odd coordinations. It was quenched as InGaZnO₄, and In then replaced half of the Ga, evenly in depth and on the sites with more neighbours. r²SCAN aged it by keeping whichever of 882 local disturbances lowered it, and relaxed its atoms and its period at a fixed area. The glass rearranged on that replacement, with atoms moving by up to 2.1 Å, so a site may have other neighbours than in the InGaZnO₄ stack. It is one model of many possible local structures.", "method": "XPS binding energies by ΔSCF in VASP 6.6.1, with plane waves to 420 eV and PAW potentials, in the screened hybrid HSE06, the meta-GGA r²SCAN and the GGA PBEsol, each self-consistent. A binding energy is the total energy with one core electron taken from one atom, less the ground state's, with the atoms held. The valence electrons relax about the hole. The hole is spherical and has no spin, and the other core electrons are frozen, so there are no multiplets, spin–orbit splittings, satellites or widths. The structures were relaxed beforehand in our DFT code's HSE06. The runs have the one k-point (¼, ¼, ¼). The electron leaves the cell, and the hole's periodic images are removed by this study's own solution of Komsa and Pasquarello's model, with the layers' calculated optical permittivities. That leaves a lone hole at its nearest interface, with the thick layer on each side going on for ever, and with any layer of under 8.5 Å between them as it is. No layer has free carriers. The defect has the lowest form that a search found near its site, from starts that were built by rule or proposed by learned potentials. It's named as it was built, and its bonds show what it became. Only a few of the added and near atoms have a hole. Most near ones were picked for a bond to an added atom or for the largest change of their potential in our DFT code, so they aren't typical. Each charge has the spin that a search for lower electronic states found in our DFT code, and keeps it with the hole. Of the charges that stayed at the defect, those given are up to three that HSE06 has lowest as the Fermi level crosses the upper half of the gap of amorphous In₃GaZn₂O₈, with the one at its top, and the neutral one of a bare O vacancy. None under −4 was tried, and those over +4 only for some impurities and added protons. The defect's own images are removed by that model too, with static permittivities, and its cell is lined up with the clean stack at the far atoms. The PAW files are Al_GW, Ga_d, H, In_d, O and Zn. VASP's warning from BRMIX comes once, as a charged cell's run starts from neutral atoms' densities, and is harmless there. Where mixing didn't settle, a run went on by direct minimisation, and any error from FEXCP is that first try's.", "known_errors": "Against measurements, this study's HSE06 values (r²SCAN's at metals) were off on average by 0.32 eV (28.4%) in 55 shifts of atoms at interfaces or defects (with the right sign in 50 of the 51 of 0.3 eV or more), 0.33 eV (12.1%) in 16 shifts between layers (with the right sign in 16 of the 16 of 0.3 eV or more) and 0.42 eV (42% of a typical shift of 1 eV) in 38 lines counted from another element's or from a metal's Fermi level. Our marks are 25% with nine right signs in ten for each of the first two groups, and 0.5 eV for the third. By those, the first misses. Without GeO₂'s values, whose miss led us to change Ge's PAW file, the first group was 0.29 eV (26.6%) off, and the first misses. 49 more measured values have no calculated one. A measured peak's assignment to a bonding is itself often inferred, and some were measured on another shell, as Ga's and Ge's 3d. Of the shifts in the first two groups, O's 12 were 0.50 eV (32.1%) off; In's 2 were 0.20 eV (41%) off, too small. As a test of the frozen core, HSE06's shifts between gas molecules were set against all-electron ΔSCF in PySCF: O 1s was, on average over 15 shifts, 0.02 eV (1%) off; In 3d was, in one shift, within 0.01 eV (1%); Zn 2p was, on average over 2 shifts, 0.07 eV (5%) too small. In r²SCAN, a cell of twice the area moved six shifts in three clean stacks by up to 0.04 eV (4% of a shift of 1 eV), and a 4 × 4 mesh of k-points by up to 0.01. A shift between two layers includes this model's interface dipole. Its error can only be judged from the band offsets, which have the functional's own error too. Over this study's defects the size checks average 0.02, 0.03 and 0.07 eV at charges 0, ±1 and ±2 (about 9, 3 and 6% of the initial-state changes), though far-reaching forms have none. At ±3 and ±4, where few have one, the correction for the defect's images averages 0.4 eV (25%). No higher charge has one, so those are the least sure. ", "notes": ["With the defect in charge +4, the defect has rebonded, and left the site at which it was built; the passivant has left the vacancy's neighbours, and bonds only to O268 and O129; 21 bonds beyond the defect's own atoms have formed or broken, so the changes include a rearrangement of the stack. ", "With the defect in charge +2, the passivant has left the vacancy's neighbours, and bonds only to O138 and O268; 5 bonds beyond the defect's own atoms have formed or broken, so the changes include a rearrangement of the stack."], "conventions": "A shift is positive where the binding energy is higher, and counts from a layer's mean line in the clean stack: O 1s, In 3d and Zn 2p from that of the amorphous In₃GaZn₂O₈ and O 1s from that of the amorphous Al₂O₃. A mean line is that of the layer's regular inner atoms, with their mean initial state and the mean screening of up to three of them. A shift's initial-state part is that of the core's Kohn–Sham level in the ground state, and its final-state part is the rest, which comes from how the hole is screened. Where both layers have an element, each atom's shift counts from the layer in which it lies. No shift between the two layers is given, since this model's interface dipole is probably far from a real stack's. Each binding energy is calculated as a difference from the same line in a gas, and put on an absolute scale by the measured O 1s at 539.9 eV in H₂O (as given in Huang, J. Chem. Theory Comput., 20, 7990, 2024) and Zn 2p₃/₂ at 1029.1 eV in Zn (as given in J. Chem. Phys., 68, 696, 1978). A shift uses no measured value. The valence edge of amorphous In₃GaZn₂O₈ is its bulk's, at the layer's middle in the clean stack, in each functional's own bands, and a crystal's includes spin–orbit coupling. Its distance from this cell's last filled level is our DFT code's, with r²SCAN's for PBEsol. A measurement from the Fermi level is higher by that level's height over the edge. An IAO charge is an atom's charge in our DFT code's intrinsic atomic orbitals, in HSE06, without the hole. Atoms keep their numbers in the clean stack. A depth counts from the plane that divides two layers, which an interface's own atoms can lie on either side of. Interface 1 is amorphous In₃GaZn₂O₈ under amorphous Al₂O₃. Interface 2 is amorphous In₃GaZn₂O₈ over amorphous Al₂O₃. Added atoms follow the last. A change is an atom's binding energy with the defect, less its own in the clean stack. Places in Å count from the defect's centre, with z across the layers. In the model of the images the defect is three Gaussian charges of either sign, at that centre and 4 Å above and below it, which add up to its own and are fitted to the far atoms' levels.", "mean_lines_of_the_clean_stack": [{"line": "In 3d", "layer": "amorphous In₃GaZn₂O₈", "inner_atoms": 18, "of_which_a_hole_counts_in_the_mean": 3, "shift_eV": "the zero", "In 3d binding energy from the valence edge of amorphous In₃GaZn₂O₈, less that of gaseous InCl₃ from the vacuum, eV": {"HSE06": -11.09, "r²SCAN": -10.31, "PBEsol": -10.1}, "standard_deviation_of_their_initial_state_shifts_in_PBEsol_eV": 0.25, "slope_of_the_layer's_initial_state_shifts_along_z_in_PBEsol_eV_per_nm": 0.07, "part of the line that is screening by the other layers, in the continuum model, eV": 0.03}, {"line": "Zn 2p", "layer": "amorphous In₃GaZn₂O₈", "inner_atoms": 12, "of_which_a_hole_counts_in_the_mean": 3, "shift_eV": "the zero", "Zn 2p₃/₂ binding energy from the valence edge of amorphous In₃GaZn₂O₈, eV": {"HSE06": 1019.12, "r²SCAN": 1019.8, "PBEsol": 1019.92}, "standard_deviation_of_their_initial_state_shifts_in_PBEsol_eV": 0.19, "slope_of_the_layer's_initial_state_shifts_along_z_in_PBEsol_eV_per_nm": 0.07, "part of the line that is screening by the other layers, in the continuum model, eV": 0.03}, {"line": "O 1s", "layer": "amorphous In₃GaZn₂O₈", "inner_atoms": 47, "of_which_a_hole_counts_in_the_mean": 3, "shift_eV": "the zero", "O 1s binding energy from the valence edge of amorphous In₃GaZn₂O₈, eV": {"HSE06": 527.79, "r²SCAN": 528.61, "PBEsol": 528.94}, "standard_deviation_of_their_initial_state_shifts_in_PBEsol_eV": 0.36, "slope_of_the_layer's_initial_state_shifts_along_z_in_PBEsol_eV_per_nm": 0.07, "part of the line that is screening by the other layers, in the continuum model, eV": 0.03}, {"line": "O 1s", "layer": "amorphous Al₂O₃", "inner_atoms": 37, "of_which_a_hole_counts_in_the_mean": 3, "shift_eV": "the zero", "standard_deviation_of_their_initial_state_shifts_in_PBEsol_eV": 0.4, "slope_of_the_layer's_initial_state_shifts_along_z_in_PBEsol_eV_per_nm": 0.36, "part of the line that is screening by the other layers, in the continuum model, eV": -0.06}], "the_same_atoms_in_the_clean_stack": [{"atom": "O268", "place": "0.6 Å into the amorphous In₃GaZn₂O₈ from interface 1", "bonds_angstrom": {"Al180": 1.864, "In3": 2.025, "In12": 2.167}, "bond_angles_degrees": [96, 99, 141], "iao_charge": -0.87, "O 1s shift, eV": {"HSE06": -0.38, "r²SCAN": -0.37, "PBEsol": -0.37}, "parts_of_PBEsol's_shift_eV": {"initial_state": -0.73, "final_state": 0.36}}, {"atom": "O138", "place": "1.9 Å into the amorphous In₃GaZn₂O₈ from interface 1", "bonds_angstrom": {"Zn44": 1.923, "In14": 2.078, "In3": 2.087}, "bond_angles_degrees": [98, 100, 123], "iao_charge": -0.99, "O 1s shift, eV": {"HSE06": -0.5, "r²SCAN": -0.48, "PBEsol": -0.45}, "parts_of_PBEsol's_shift_eV": {"initial_state": -0.48, "final_state": 0.03}}, {"atom": "In10", "place": "4.8 Å into the amorphous In₃GaZn₂O₈ from interface 1", "bonds_angstrom": {"O129": 2.074, "O104": 2.135, "O81": 2.182, "O132": 2.203, "O74": 2.247, "O263": 2.289}, "iao_charge": 1.1, "In 3d shift, eV": {"HSE06": -0.12, "r²SCAN": -0.1, "PBEsol": -0.1}, "parts_of_PBEsol's_shift_eV": {"initial_state": -0.11, "final_state": 0.01}}, {"atom": "Zn44", "place": "1.8 Å into the amorphous In₃GaZn₂O₈ from interface 1", "bonds_angstrom": {"O193": 1.898, "O138": 1.923, "O264": 2.069, "O74": 2.115}, "iao_charge": 1.52, "Zn 2p shift, eV": {"HSE06": 0.08, "r²SCAN": 0.1, "PBEsol": 0.07}, "parts_of_PBEsol's_shift_eV": {"initial_state": -0.07, "final_state": 0.14}}], "with_the_defect": [{"net_spin_moment_mu_B": 0, "place": "2.3 Å into the amorphous In₃GaZn₂O₈ from interface 1", "new_bonds_angstrom": {"In3–O132": 2.12, "In10–O245": 2.11, "In12–O253": 2.09, "Ga16–O198": 2.11, "Ga18–O129": 1.88, "In26–O214": 2.3, "In39–O104": 2.02, "Zn44–O104": 2.01, "Zn53–O102": 2.06, "O82–Al149": 2.01, "O129–H272": 1.02, "O268–H271": 0.97}, "broken_bonds_angstrom": {"In10–O104": 3.88, "In13–O129": 2.81, "Ga18–O253": 3.43, "In24–O132": 3.72, "In26–O198": 3.37, "In29–O104": 3.59, "In36–O245": 3.38, "In40–O103": 2.61, "Zn41–O81": 2.69, "Zn41–O132": 3.11, "Zn53–O129": 2.8, "O82–Al171": 2.77, "O82–Al176": 3.06, "Al165–O222": 2.68, "Al176–O228": 2.43, "Al180–O268": 2.6}, "atoms_with_a_hole": [{"atom": "O268", "which": "bonded to the added H", "place": "1.1 Å into the amorphous In₃GaZn₂O₈ from interface 1", "bonds_angstrom": {"H271": 0.971, "In3": 2.105, "In12": 2.149}, "bond_angles_degrees": [109, 114, 116], "iao_charge": -0.72, "O 1s shift, eV": {"HSE06": 2.8, "r²SCAN": 2.76, "PBEsol": 2.52}, "parts_of_PBEsol's_shift_eV": {"initial_state": 1.79, "final_state": 0.73}, "change_eV": {"HSE06": 3.18, "r²SCAN": 3.13, "PBEsol": 2.89}, "parts_of_PBEsol's_change_eV": {"initial_state": 2.52, "final_state": 0.37}}, {"atom": "O138", "which": "2.9 Å from the defect's centre", "place": "1.5 Å into the amorphous In₃GaZn₂O₈ from interface 1", "bonds_angstrom": {"Zn44": 1.896, "In3": 1.994, "In14": 2.082}, "bond_angles_degrees": [93, 124, 140], "iao_charge": -0.99, "O 1s shift, eV": {"HSE06": 0.28, "r²SCAN": 0.3, "PBEsol": 0.27}, "parts_of_PBEsol's_shift_eV": {"initial_state": 0.15, "final_state": 0.12}, "change_eV": {"HSE06": 0.79, "r²SCAN": 0.77, "PBEsol": 0.71}, "parts_of_PBEsol's_change_eV": {"initial_state": 0.63, "final_state": 0.08}}, {"atom": "In10", "which": "3.2 Å from the defect's centre", "place": "5.1 Å into the amorphous In₃GaZn₂O₈ from interface 1", "bonds_angstrom": {"O132": 2.034, "O81": 2.072, "O245": 2.109, "O263": 2.183, "O129": 2.252}, "iao_charge": 1.2, "In 3d shift, eV": {"HSE06": 1.38, "r²SCAN": 1.27, "PBEsol": 1.19}, "parts_of_PBEsol's_shift_eV": {"initial_state": 1.19, "final_state": 0.0}, "change_eV": {"HSE06": 1.5, "r²SCAN": 1.38, "PBEsol": 1.29}, "parts_of_PBEsol's_change_eV": {"initial_state": 1.31, "final_state": -0.02}}, {"atom": "Zn44", "which": "3.4 Å from the defect's centre", "place": "1.9 Å into the amorphous In₃GaZn₂O₈ from interface 1", "bonds_angstrom": {"O138": 1.896, "O193": 1.918, "O104": 2.01, "O264": 2.022}, "iao_charge": 1.52, "Zn 2p shift, eV": {"HSE06": 0.55, "r²SCAN": 0.55, "PBEsol": 0.52}, "parts_of_PBEsol's_shift_eV": {"initial_state": 0.47, "final_state": 0.05}, "change_eV": {"HSE06": 0.47, "r²SCAN": 0.45, "PBEsol": 0.45}, "parts_of_PBEsol's_change_eV": {"initial_state": 0.54, "final_state": -0.09}}], "near_atoms_angstrom": {"In12": [-0.78, 0.12, 1.44], "O253": [-1.15, 1.7, 0.13], "O268": [0.18, -1.77, 1.14], "In3": [1.53, -1.79, -0.47], "H272": [-0.27, 2.37, -0.78], "H271": [-0.49, -2.47, 1.14], "O132": [1.81, -0.52, -2.15], "O138": [2.68, -0.7, 0.74], "O81": [-1.06, 0.41, -2.7], "Zn53": [-2.22, 1.36, -1.45], "O119": [-2.47, -1.1, 1.43], "In10": [0.87, 1.15, -2.84], "O129": [0.15, 2.86, -1.57], "Zn44": [3.23, 1.08, 0.38], "Ga8": [-2.29, 2.74, 1.28], "Al180": [0.65, -1.74, 3.7], "Al169": [-2.35, -2.38, 2.65], "O105": [-1.94, -3.69, 1.59], "In40": [-1.67, -4.14, -0.53], "O254": [-1.05, -2.46, 3.81], "Ga18": [0.19, 4.65, -1.0]}, "PBEsol's initial-state changes of the near atoms' lines, with no hole, eV": {"In12 3d": 0.97, "O253 1s": 1.46, "O268 1s": 2.52, "In3 3d": 0.75, "O132 1s": 0.77, "O138 1s": 0.63, "O81 1s": 1.02, "Zn53 2p": 0.91, "O119 1s": 0.57, "In10 3d": 1.31, "O129 1s": 1.7, "Zn44 2p": 0.54, "Ga8 2p": 0.94, "Al180 2p": 1.18, "Al169 2p": 0.78, "O105 1s": 1.01, "In40 3d": 0.95, "O254 1s": 0.8, "Ga18 2p": 1.21}}, {"net_spin_moment_mu_B": 0, "Fermi levels at which our DFT code's HSE06 has it lowest of the charges that stayed at the defect, in eV over the valence edge of amorphous In₃GaZn₂O₈ where that layer comes nearest, in a gap of 2.26 eV": [1.63, 2.26], "place": "2.0 Å into the amorphous In₃GaZn₂O₈ from interface 1", "new_bonds_angstrom": {"In3–O216": 2.15, "In3–O246": 2.1, "In6–O132": 2.23, "In12–Zn44": 2.75, "Ga18–O129": 2.08, "Zn47–O204": 1.98, "O138–H271": 0.98, "O268–H272": 0.99}, "broken_bonds_angstrom": {"In3–O138": 3.29, "In10–O132": 2.88, "In12–O268": 2.71, "Zn47–O216": 2.97, "Zn47–O226": 3.01}, "atoms_with_a_hole": [{"atom": "O268", "which": "bonded to the added H", "place": "0.7 Å into the amorphous In₃GaZn₂O₈ from interface 1", "bonds_angstrom": {"H272": 0.985, "Al180": 2.006, "In3": 2.119}, "bond_angles_degrees": [97, 105, 132], "iao_charge": -0.75, "O 1s shift, eV": {"HSE06": 1.45, "r²SCAN": 1.46, "PBEsol": 1.3}, "parts_of_PBEsol's_shift_eV": {"initial_state": 0.55, "final_state": 0.75}, "change_eV": {"HSE06": 1.83, "r²SCAN": 1.83, "PBEsol": 1.67}, "parts_of_PBEsol's_change_eV": {"initial_state": 1.28, "final_state": 0.39}}, {"atom": "O138", "which": "bonded to the added H", "place": "1.7 Å into the amorphous In₃GaZn₂O₈ from interface 1", "bonds_angstrom": {"H271": 0.977, "Zn44": 1.966, "In14": 2.137}, "bond_angles_degrees": [101, 123, 135], "iao_charge": -0.9, "O 1s shift, eV": {"HSE06": 1.32, "r²SCAN": 1.34, "PBEsol": 1.22}, "parts_of_PBEsol's_shift_eV": {"initial_state": 0.54, "final_state": 0.68}, "change_eV": {"HSE06": 1.82, "r²SCAN": 1.82, "PBEsol": 1.66}, "parts_of_PBEsol's_change_eV": {"initial_state": 1.02, "final_state": 0.64}}, {"atom": "In10", "which": "3.5 Å from the defect's centre", "place": "4.9 Å into the amorphous In₃GaZn₂O₈ from interface 1", "bonds_angstrom": {"O104": 2.03, "O129": 2.086, "O81": 2.093, "O263": 2.122}, "iao_charge": 1.08, "In 3d shift, eV": {"HSE06": 0.87, "r²SCAN": 0.8, "PBEsol": 0.75}, "parts_of_PBEsol's_shift_eV": {"initial_state": 0.99, "final_state": -0.24}, "change_eV": {"HSE06": 0.99, "r²SCAN": 0.9, "PBEsol": 0.85}, "parts_of_PBEsol's_change_eV": {"initial_state": 1.11, "final_state": -0.26}}, {"atom": "Zn44", "which": "2.1 Å from the defect's centre", "place": "1.5 Å into the amorphous In₃GaZn₂O₈ from interface 1", "bonds_angstrom": {"O193": 1.94, "O138": 1.966, "O264": 2.003, "In12": 2.749}, "iao_charge": 1.45, "Zn 2p shift, eV": {"HSE06": 0.52, "r²SCAN": 0.52, "PBEsol": 0.54}, "parts_of_PBEsol's_shift_eV": {"initial_state": 0.87, "final_state": -0.33}, "change_eV": {"HSE06": 0.44, "r²SCAN": 0.42, "PBEsol": 0.46}, "parts_of_PBEsol's_change_eV": {"initial_state": 0.94, "final_state": -0.48}}], "near_atoms_angstrom": {"H272": [-0.19, -0.55, 1.0], "O138": [1.12, 0.19, 0.32], "H271": [1.12, -0.5, -0.38], "O268": [-0.85, -1.21, 1.33], "Zn44": [0.39, 2.0, 0.47], "In12": [-2.18, 1.1, 0.82], "O266": [1.3, -1.99, -1.18], "In3": [-0.11, -2.87, 0.24], "O103": [-1.48, -2.26, -1.48], "In14": [2.44, 0.14, 1.99], "O104": [1.31, 1.53, -2.47], "In38": [1.88, -0.45, -2.85], "O259": [-1.67, 0.81, 2.94], "In10": [-0.65, 1.82, -2.91], "O260": [0.97, -0.75, 3.34], "Al180": [-1.01, -0.87, 3.3], "Zn41": [-2.32, -0.96, -2.67], "Zn59": [3.25, -2.09, -0.52], "O81": [-2.64, 1.18, -2.73], "O84": [3.89, -0.73, 0.76], "Zn53": [-3.12, 2.94, -1.82]}, "PBEsol's initial-state changes of the near atoms' lines, with no hole, eV": {"O138 1s": 1.02, "O268 1s": 1.28, "Zn44 2p": 0.94, "In12 3d": 0.28, "O266 1s": 0.31, "In3 3d": 0.93, "O103 1s": 0.1, "In14 3d": 0.44, "O104 1s": 0.56, "In38 3d": 0.45, "O259 1s": 0.39, "In10 3d": 1.11, "O260 1s": 0.23, "Al180 2p": 0.28, "Zn41 2p": 0.57, "Zn59 2p": 0.31, "O81 1s": 0.98, "O84 1s": 0.36, "Zn53 2p": 0.73}}], "agreement_of_the_functionals_on_the_changes": {"margin": 0.1, "all methods": {"on_each_atom's_sign": {"agree": 8, "disagree": 0}, "on_each_pair's_order": {"agree": 26, "disagree": 0, "too_close_to_tell": 2}}, "r²SCAN against HSE06": {"on_each_atom's_sign": {"agree": 8, "disagree": 0}, "on_each_pair's_order": {"agree": 26, "disagree": 0, "too_close_to_tell": 2}, "mean_difference": -0.04, "mean_absolute_difference_as_percent_of_the_mean_size": 2.9, "mean_absolute_difference_in_changes_between_atoms_as_percent_of_their_mean_size": 4.7}, "PBEsol against HSE06": {"on_each_atom's_sign": {"agree": 8, "disagree": 0}, "on_each_pair's_order": {"agree": 26, "disagree": 0, "too_close_to_tell": 2}, "mean_difference": -0.13, "mean_absolute_difference_as_percent_of_the_mean_size": 9.8, "mean_absolute_difference_in_changes_between_atoms_as_percent_of_their_mean_size": 11.4}}, "median minutes for one hole on 32 CPUs, with each functional starting from the last one's orbitals": {"PBEsol": 5.7, "r²SCAN": 5.7, "HSE06": 54.9}, "run_times": ["single points of the ground state in VASP, in PBEsol, then r²SCAN, then HSE06, 3 runs (270 to 271 atoms): 4,393 to 5,401 s each on 32 vCPUs (AMD EPYC, Intel Xeon).", "single points with a core hole in VASP, in PBEsol, then r²SCAN, then HSE06, 24 runs (270 to 271 atoms): 2,311 to 4,992 s each on 32 vCPUs (AMD EPYC, Intel Xeon)."]}